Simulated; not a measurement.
{"formula": "Hf4IrPd", "space_group": "P4/mcc", "property": "Mössbauer parameters", "of": {"nucleus": "193Ir"}, "method": {"name": "r²SCAN", "program": "dft", "known_error": "These runs use's own PAW data, which differ from the ground state's."}, "notes": ["Spin–orbit coupling is left out, which can move the gradients at and beside Hf and Ir. In our tests it moved some heavy elements' by next to nothing, and Bi's in Bi₂Se₃ by over half."], "values": {"sites": {"Ir": {"isomer_shift_mm_per_s": 2.35, "quadrupole_splitting_mm_per_s": -2.84, "Vzz_1e21_V_per_m2": -18.4, "asymmetry": 0, "Vzz_axis": "along c (towards a neighbouring Ir)"}}}, "structure": {"cell": {"a": 6.514, "c": 5.565}, "sites": [["Hf", "8m", 0.1592, 0.3298, 0], ["Ir", "2a", 0, 0, 0.25], ["Pd", "2c", 0.5, 0.5, 0.25]], "relaxed_in": "r²SCAN", "starting_structure": "a guess, made by putting other elements into a known structure and scaling its cell"}, "ground_state": {"method": "r²SCAN", "program": "dft", "energy_above_hull_meV_per_atom": 71, "magnetic_order": "none"}, "notes_on_the_results": {"notes": ["The parameters are for atoms at rest. Velocities are for the γ ray of 73 keV. The splitting has the sign of eQVzz, for the ground level's tabulated quadrupole moment Q of +751 mb (Stone, IAEA, INDC(NDS)-0833, 2021).", "By Löwdin's projections in the DFT code, Ir's d orbitals hold 7.93 electrons, and dxy + dx²−y² − (dxz + dyz)/2 − dz² is +0.02, with z along the axis of Vzz. These counts move charge from anions to cations, so they compare only between sites with like neighbours, and to about 0.03 electron. A positive imbalance makes Vzz more positive, but uneven p orbitals, which aren't counted, often outweigh it.", "The isomer shift is against Ir metal, from the density at the nucleus by a straight line that is fitted to the measured shifts of 7 sites. So few sites make the known error itself unsure, and five of them are complex ions, which we calculated in salts of our own choice."]}, "run_times": {"this_property": ["r²SCAN single point with electric field gradients (12 atoms, 784 k-points): 1.8 min on 4 vCPUs (Intel Xeon).", "r²SCAN single point with electric field gradients on a coarser k-mesh as a check (12 atoms, 384 k-points): 41 s on 4 vCPUs (Intel Xeon).", "r²SCAN single point (12 atoms, 384 k-points): 63 s on 4 vCPUs (Intel Xeon).", "Together these used 14 vCPU-minutes."]}}